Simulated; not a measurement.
{"formula": "NaErW2O8", "space_group": "I-4", "property": "effective masses", "method": {"name": "r²SCAN without spin–orbit coupling or phonons, as the bare bands' conductivity masses, averaged over each edge's carriers at 300 K", "program": "Our DFT code and BoltzTraP2 26.3.1"}, "notes": ["A carrier's mass is the harmonic mean over directions.", "The distance to the next band is the least at one k-point, among the states within 0.1 eV of the edge.", "Spin–orbit coupling on its heavy atoms can change the masses markedly.", "Real 4f levels, which are left out, can lie within the gap, and then take the place of a band edge.", "Values are capped at 50 mₑ. A heavier mass is only rough, and the interpolation's noise can make it far too light.", "Coordinates of k are in the reciprocal axes of the conventional cell.", "The remaining notes are on the crystal's structure and ground state.", "Er is calculated as trivalent, with its 4f electrons held in the core, so their moment and levels are left out. Its PAW file is pslibrary's, regenerated with an added f projector that was set by agreement with VASP.", "The gap in r²SCAN is usually too narrow, but the 4f levels that are left out, above all Pr's and Tb's, can really lie inside a wide gap, and make the real one narrower still.", "The ground state's values with spin–orbit coupling are our DFT code's without it, plus the changes that VASP finds in r²SCAN, since our DFT code can't add it with our PAW files that hold 4f electrons in the core."], "caution": "Some of these results are doubtful; see the notes after them.", "structure": {"cell": {"a": 5.165, "c": 11.132}, "sites": [["Na", "2a", 0, 0, 0], ["Er", "2c", 0, 0.5, 0.25], ["W", "2b", 0, 0, 0.5], ["W", "2d", 0, 0.5, 0.75], ["O", "8g", 0.1503, 0.2439, 0.4094], ["O", "8g", 0.1679, 0.7441, 0.8333]], "relaxed_in": "r²SCAN", "starting_structure": "a calculated one from the Open Quantum Materials Database"}, "values": {"electron_mass_mₑ": 2.5, "electron_masses_by_direction_mₑ": {"in the ab plane": 1.7, "along c": "over 50"}, "electron_density_of_states_mass_mₑ": 4.6, "effective_density_of_conduction_states_at_300_K_per_cm3": 2.5e+20, "conduction_bottom_at": "near k = (0, 0, 0.44)", "distance_to_the_next_conduction_band_eV": 0.46, "hole_mass_mₑ": 3.5, "hole_masses_by_direction_mₑ": {"in the ab plane": 2.6, "along c": 14}, "hole_density_of_states_mass_mₑ": 7.6, "effective_density_of_valence_states_at_300_K_per_cm3": 5.2e+20, "valence_top_at": "Γ", "distance_to_the_next_valence_band_eV": 0.0}, "ground_state": {"method": "r²SCAN", "program": "our DFT code", "energy_above_hull_meV_per_atom": 0, "magnetic_order_without_4f_moments": "none"}, "notes_on_the_results": {"notes": ["Electrons, whose edge lies at a point near k = (0, 0, 0.44): 1.67 mₑ in the ab plane and 110 along c, with a harmonic mean of 2.49. Their density-of-states mass, with all bands and valleys, is 4.58 mₑ. At the edge's own wavevector, the next band lies 0.61 eV higher. Among the states within 0.1 eV of the edge, that vertical distance falls to about 0.46 eV.", "Two bands meet at the valence top, to within 5 meV."], "on_the_method": {"known_error": "We have no test on bands as narrow as its holes', whose masses depend strongly on the functional, and whose real carriers often hop as small polarons."}}, "run_times": {"this_property": ["Our DFT code, r²SCAN single point with band energies, 2 runs (12 atoms, 75 k-points): 11 s (bands at 1 k-point) and 24 s (bands at 67 k-points) on 4 vCPUs (Intel Xeon).", "Our DFT code, r²SCAN single point with band energies, 4 runs (12 atoms, 75 k-points): from 18 s (bands at 281 k-points) to 34 s (bands at 320 k-points) on 16 vCPUs (Intel Xeon), summing to 93 s.", "BoltzTraP2, band interpolation and Boltzmann transport (12 atoms, 6 bands, 554 irreducible k-points): 10 s on 4 vCPUs (AMD EPYC).", "Together these used 28 vCPU-minutes."]}}